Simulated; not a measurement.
{"formula": "Zr3Pd3Zn2Al", "space_group": "Amm2", "property": "orbital make-up of the electronic states", "method": {"name": "r²SCAN, with Löwdin's projections of the states", "program": "our DFT code", "known_error": "In our tests on 61 crystals, our DFT code and VASP agreed within 0.05 eV on a centre and 1 point on a share nine times in ten, but another choice of orbitals often changes a share by 10 to 60% of itself, and typically moves a centre by 0.1 eV, or by 0.3 for an early metal's d and 0.7 for a metal's p."}, "notes": ["Our DFT code projects the states on free atoms' orbitals, made orthogonal by Löwdin's method, and our own script averages over energy, so counts and shares are approximate.", "A shell's centre is the mean energy of the middle 80% of its filled states, over all its element's atoms, and its marks are the means around their 10% and 90% points. Its count includes its share of the bonds, so a formally empty shell has one too.", "In our tests against measurement (in arXiv:1505.05245 and arXiv:2007.11150), r²SCAN put the d states of Zn and Cd 1.6 to 3.2 eV too high.", "Energies are from the Fermi level, and states are counted down to −12 eV, or −17 for Zr 4d, Zn 3d and Al 3p. A shell may have gaps between its marks, so its centre is a mean and needn't be a level. Weight in a distant band can pull a mark far out, and the centre too.", "Densities of states are of both spins, and are converged to about 5%, except beside narrow peaks and in dips. Those at the Fermi level are averaged over about 0.1 eV, so beside a steep edge they take in its tail.", "The rest of the states lies in shells that aren't named, such as most elements' outer s, or in no orbital, as between the atoms. Most metals' empty p shells aren't projected on, so their neighbours' counts and shares take in part of that weight."], "structure": {"cell": {"a": 3.502, "b": 12.541, "c": 7.125}, "sites": [["Zr", "2a", 0, 0, 0], ["Zr", "4d", 0, 0.2035, 0.4067], ["Pd", "2a", 0, 0, 0.6033], ["Pd", "4e", 0.5, 0.1632, 0.109], ["Zn", "4e", 0.5, 0.1351, 0.7356], ["Al", "2b", 0.5, 0, 0.3496]], "relaxed_in": "r²SCAN", "starting_structure": "a calculated one from the Open Quantum Materials Database"}, "values": {"filled_shells": {"Zr 4d": {"electrons_per_atom": 3.1, "centre_eV": -2.26, "lower_mark_eV": -5.3, "upper_mark_eV": -0.3}, "Pd 4d": {"electrons_per_atom": 9.2, "centre_eV": -3.99, "lower_mark_eV": -5.1, "upper_mark_eV": -2.8}, "Zn 3d": {"electrons_per_atom": 9.9, "centre_eV": -7.23, "lower_mark_eV": -7.4, "upper_mark_eV": -6.8}, "Al 3p": {"electrons_per_atom": 2.5, "centre_eV": -2.82, "lower_mark_eV": -5.8, "upper_mark_eV": -0.4}}, "states_at_the_fermi_level_per_eV_per_atom": 0.63, "mean_states_per_eV_per_atom_in_ranges_from_the_fermi_level": {"−1.5 to 0 eV": 0.59, "−0.3 to 0 eV": 0.62, "0 to 0.3 eV": 0.61, "0 to 1.5 eV": 0.63}, "shares_at_the_fermi_level_percent": {"Zr 4d": 57, "Al 3p": 10, "Pd 4d": 9, "the rest": 24}, "states_at_the_fermi_level_per_eV_per_atom_of_its_element": {"Zr 4d": 1.07, "Pd 4d": 0.17, "Zn 3d": 0.01, "Al 3p": 0.54}}, "ground_state": {"method": "r²SCAN", "program": "our DFT code", "energy_above_hull_meV_per_atom": 0, "magnetic_order": "none"}, "notes_on_the_results": {"notes": ["Within 1.5 eV of the Fermi level the density of states, per eV and atom and averaged over about 0.1 eV, is highest (0.95) at +1.45 eV. Within 1.5 eV of the Fermi level it is lowest (0.32) at the lower end of that range."]}, "run_times": {"this_property": ["Our DFT code, r²SCAN single point with density of states (9 atoms, 360 k-points, 2,299-point k-mesh for the density of states): 47 s on 16 vCPUs (AMD EPYC)."]}}